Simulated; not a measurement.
{"material": "amorphous Sb₅₇In₁₁Te₁₈Se₁₄", "nominal_atomic_percent": {"In": 11.0, "Sb": 57.0, "Se": 14.0, "Te": 18.0}, "how_its_cells_were_made": "A learned potential (a NEP) cooled 6 melts of about 100 atoms (starting temperature 1200 K) at 0.7 to 6.3 K/ps, under 0.3 GPa, and another, PET-MAD, annealed them. VASP, in r²SCAN+rVV10 without spin, then relaxed each glass's atoms and volume at 0 K. The melts were cooled under a load, which was chosen to bring six trial glasses near their measured densities. So fast a quench leaves more disorder than a real glass has, and the composition may really crystallise or unmix.", "cells": 6, "density": {"method": "The volume that VASP's r²SCAN+rVV10 gave after the learned potential's quench.", "known_error": "It was about 4% under the measured density in 32 chalcogenide glasses and films.", "g_per_cm3": 6.07}, "thermal_conductivity": {"method": "Calculated by the harmonic theory of Allen and Feldman, in r²SCAN+rVV10 without spin, by our plane-wave PAW DFT code. That relaxed each cell's atoms again at its volume, to 0.003 eV/Å, and found its force constants by perturbation theory, at 300 eV and Γ. They were interpolated to 4×4×4 wavevectors. The long-ranged forces of the Born charges are left out in every cell, where the filled and empty levels at that k-point, which may be a defect's, lie within 0.5 eV, and the levels there are smeared by 0.05 eV. A mode's diffusivity sums its couplings to the others by the heat flux, and we gave that sum's delta function a Gaussian's standard deviation of 0.3 to 0.31 meV, which is four spacings of the lower half of the modes. The modes have Bose–Einstein statistics, and the structure is frozen at every temperature. Anharmonicity, the long free paths of sound waves, any electrons' heat and a film's interfaces are left out.", "known_error": "It usually reads low, and it failed its check on changes. For about 35 chalcogenide glasses and films at room temperature, it gave a median of about 0.75 of the measured value, and 0.6 to 1.15 for eight in ten. Most bulk selenides read about 0.7, as did Ge₂Sb₂Te₅, the best-measured film, while one laboratory's films and two Te-rich glasses mostly read high. It followed the changes among bulk Ge–Ga–Se glasses, but among like tellurides it did worse than assuming none. Other temperatures are unchecked, and many such glasses soften or crystallise below 600 K.", "numerical_tests": "In tests on about ten chalcogenide cells, another k-point moved the value at 300 K by up to 4%, and the recommended 500 eV by about 1% at most. Leaving out the Born charges' forces lowered it by 2 to 6%. VASP's force constants, with our own sum, gave 7% more in one cell. Twice the atoms moved GeSe₂'s by −1 ± 3%.", "cautions": ["Some of these results are doubtful; see the notes after them."], "at_300_k_w_per_m_k": 0.185, "its_standard_error_over_the_cells": 0.006, "by_cell_at_300_k_w_per_m_k": {"1": 0.17, "2": 0.17, "3": 0.184, "4": 0.199, "5": 0.201, "6": 0.186}, "thermal_diffusivity_at_300_k_mm2_per_s": 0.145, "by_temperature_w_per_m_k": {"100 K": 0.172, "150 K": 0.18, "200 K": 0.183, "250 K": 0.184, "300 K": 0.185, "400 K": 0.186, "500 K": 0.186, "600 K": 0.186}, "notes_on_the_results": {"cautions": ["In cell 4, some interpolated modes away from Γ are imaginary, and are left out."]}}, "minimum_thermal_conductivity": {"method": "Cahill and Pohl's formula, for comparison, with the speeds of sound from Voigt's averages of VASP's r²SCAN+rVV10 elastic constants. For those a learned potential proposed how the ions follow a strain.", "known_error": "It reads high. For about 35 chalcogenides, the value at 300 K was a median 1.3 times the measured one, and 1.1 to 2.1 for eight in ten. Such cells' Young's moduli average about 14% under the measured ones, so the speeds are probably a little low.", "longitudinal_and_transverse_speeds_km_per_s": [2.55, 1.41], "at_300_k_w_per_m_k": 0.29, "at_high_temperature_w_per_m_k": 0.3}, "thermodynamics": {"method": "Our harmonic sums over the same r²SCAN+rVV10 modes of our DFT code, at constant volume.", "known_error": "They weren't checked against measurements. They leave out anharmonicity, expansion, the glass transition and the configurational entropy.", "heat_capacity_j_per_g_k": {"100 K": 0.178, "150 K": 0.196, "200 K": 0.204, "250 K": 0.208, "300 K": 0.21, "400 K": 0.212, "500 K": 0.213, "600 K": 0.214}, "vibrational_entropy_at_300_k_j_per_k_and_mole_of_atoms": 48.2, "zero_point_energy_mev_per_atom": 18.4}, "vibrations": {"method": "Our sums over the same harmonic r²SCAN+rVV10 modes and Allen–Feldman diffusivities of our DFT code, with the cells pooled. A participation ratio is 1 where all atoms share a mode's energy equally.", "known_error": "They weren't checked against measurements. In four cells of various glasses, VASP's wavenumbers agreed within about 5 cm⁻¹ (root mean square). So small a cell describes the lowest band poorly, and overstates a localised mode's participation ratio.", "columns": ["per cent of the modes", "their mean diffusivity in mm²/s", "per cent of the conductivity at 300 K", "their mean participation ratio at Γ"], "by_wavenumber_per_cm": {"0 to 20": [2.5, 0.624, 10.8, 0.4], "20 to 40": [11.5, 0.311, 25.2, 0.51], "40 to 60": [16.2, 0.223, 25.3, 0.53], "60 to 80": [13.7, 0.171, 16.4, 0.46], "80 to 100": [9.3, 0.108, 7.0, 0.32], "100 to 120": [7.6, 0.07, 3.7, 0.25], "120 to 140": [11.3, 0.062, 4.8, 0.27], "140 to 160": [14.9, 0.051, 5.2, 0.29], "160 to 180": [7.9, 0.027, 1.4, 0.16], "180 to 200": [3.3, 0.01, 0.2, 0.06], "200 to 220": [1.7, 0.003, 0.0, 0.04], "220 to 240": [0.1, 0.0, 0.0, 0.04]}}, "notes_on_the_results": {"remarks": ["5 of the 6 melts showed Bragg peaks at first, and ended amorphous only when cooled again, faster."]}, "run_times": ["r²SCAN+rVV10 relaxation, perturbation theory and Allen–Feldman sums in our DFT code, 6 runs (100 atoms): 965 to 2,862 s each on 16 vCPUs (AMD EPYC)."]}